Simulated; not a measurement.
{"material": "I4/mmm In(101) on Cm InGa₃N₄(010) [wurtzite (11-20)]", "family": "metals on semiconductors and insulators", "design": {"substrate": "InGa3N4", "film": "In", "fit": 1}, "method": "One abrupt interface between two stoichiometric slabs in vacuum, at 0 K, with the film strained to the substrate. Indices are on the axes of each space group's standard setting. Each crystal was relaxed beforehand in r²SCAN+rVV10 in VASP. The learned potential PET-MAD ranked its faces and endings, and with D3 chose the arrangement, and but for magnetic metals and some other magnets set the film's thinning and inner displacements and each slab's far face, which DFT holds as they are. r²SCAN+rVV10 in our DFT code (PAW, 480 eV, dipole correction) relaxed up to 6 Å on each side of the interface, and the same atoms of each slab alone, for up to three pairs of endings. The values are those of the pair with the highest work of separation less the cost of its two cuts, which is the potential's less what the bare slabs gain in DFT. Band edges are those of the unstrained bulk crystals in HSE06, plus any spin–orbit shift from r²SCAN in VASP, lined up by the atoms' potentials in each slab's middle, and followed to the interface along any field there.", "check_against_measurements": {"summary": "The barriers were compared with published measurements on 249 pairs, whatever face was measured and with a pair's two barriers related by its measured gap, and were 0.45 eV off for electrons and 0.53 for holes (root mean square), with the largest misses on wide gaps. Their differences between two substrates under one metal beat predicting none, though for electrons only narrowly without the gaps of over 5 eV, but those between two metals on one substrate didn't: they were 0.44 eV off against 0.38, though 70% of those measured at 0.2 eV or more had the right sign. The works were compared with those of 62 pairs, mostly from liquid drops on ceramics or glass and then raised by 28% (the median by which the solid metals' calculated surface energies exceed their liquids' measured surface tensions), and were 0.76 J/m² too high on average, most of all on nitrides, SiC and diamond, and their differences were worse than predicting none (1.04 against 0.54 J/m²). The dipole is unchecked. Where two metals' barriers were calculated to differ by 0.65 eV or more, the measured difference was typically a third of that, so a ranking of metals is the calculation's, and may not hold in real contacts. The 25 electron barriers that were calculated at 0.6 eV or less, with 1.5 eV or more for holes, were 0.5 eV too low on average. About a fifth of the library was added after this comparison: most of its magnets, ordered alloys and semimetals, every crystal of over 24 atoms, and those with Pr, Nd or a noble gas. Eleven electron barriers with those metals, seven of them Cr's, were then 0.77 eV off, or 0.43 without Cr on BN, which was 2.2 eV too low. Three more were stopped unfinished.", "properties": {"electron barrier": {"bar": "missed, with an error in a change of substrate of 0.63 eV, against a bar of 0.40 and 1.31 for predicting no change", "least_change_taken_as_resolved": "0.65 eV"}, "hole barrier": {"bar": "missed, with an error in a change of substrate of 0.80 eV, against a bar of 0.40 and 1.71 for predicting no change", "least_change_taken_as_resolved": "0.8 eV"}}, "failed": {"a barrier's change between two metals on one substrate": "an error of 0.44 eV, against a bar of 0.40 and 0.38 for predicting no change", "work of separation": "an error in a change of 1.04 J/m², against a bar of 0.45 and 0.54 for predicting no change"}}, "warnings": ["InGa₃N₄ is a small ordered cell, which stands for a crystal whose mixed atoms are usually disordered. Its gap and band edges may differ from a random one's by a few tenths of an eV.", "Nothing tests how far the two crystals would react in time, or whether this interface could be grown. Other faces, endings or oxygen contents can give very different values."], "caution": "Some of these results are doubtful; see the notes after them.", "substrate": {"formula": "InGa3N4", "space_group": "Cm", "face": "(010)", "cells_in_the_ending": 1, "outer_planes_before_relaxing": "InGa₃N₄, InGa₃N₄ at 1.6 Å", "on_the_relaxed_bare_face": "each element's outermost atom lies at a depth of 0.0 Å for N, 0.1 Å for In and 0.4 Å for Ga", "hse06_gap_eV": 2.19, "r2scan_rvv10_gap_without_spin_orbit_coupling_eV": 1.36, "spin_orbit_coupling_included": true, "bare_ionisation_energy_eV": 6.17, "bare_electron_affinity_eV": 3.99}, "film": {"formula": "In", "space_group": "I4/mmm", "face": "(101)", "cells_in_the_ending": 1, "outer_planes_before_relaxing": "In, In at 2.7 Å", "note": "The lattice lengths are the unstrained crystal's, and the bare levels the strained film's.", "bare_work_function_eV": 4.02}, "fit": "13 cells of In(101) on 2 of InGa₃N₄(010), with [17-1] along [001], in 121.1 Å² and 289 atoms; the film is strained by +2.7% and −4.8% in the plane and +2.2% along its normal", "values": {"electron_barrier_eV": 0.4, "hole_barrier_eV": 1.78, "work_of_separation_J_per_m2": 1.31, "shortest_distance_across_A": 2.19, "interface_dipole_eV": -0.37}, "standard_errors": {}, "definitions": {"electron_barrier_eV": "The substrate's conduction edge less the Fermi level.", "hole_barrier_eV": "The Fermi level less the substrate's valence edge.", "work_of_separation_J_per_m2": "The energy to part the interface into two relaxed slabs, with the film still strained.", "shortest_distance_across_A": "The shortest distance between an atom of the substrate and one of the film.", "interface_dipole_eV": "How far joining raises the film's levels against the substrate's, from where a common vacuum level puts them."}, "search": ["the learned potential PET-MAD, with D3's dispersion, relaxed 32 placings, and has a work of separation of 1.32 J/m² for this one", "InGa₃N₄ ends, before relaxing and in one cell of its face, in InGa₃N₄, InGa₃N₄ at 1.6 Å", "InGa₃N₄'s indices are on its ordered cell's axes, and its (010) is the (11-20) face of its parent wurtzite"], "other_endings": [], "bonding": "shortest distance across 2.19 Å (In–N, the film's atom first); contacts within 1.17 times their covalent radii and 0.7 Å of both atoms' shortest: In–N 6.6 per nm² at 2.19–2.32 Å, In–Ga 5.0 per nm² at 2.77–3.04 Å, In–In 1.7 per nm² at 2.88–3.03 Å", "structure": {"cell_A": [[-11.353, 0.0, 0.0], [5.625, -10.665, 0.0], [0.0, 0.0, 48.0]], "symbols": "In Ga Ga Ga N N N N In Ga Ga Ga N N N N In Ga Ga Ga N N N N In Ga Ga Ga N N N N In Ga Ga Ga N N N N In Ga Ga Ga N N N N In Ga Ga Ga N N N N In Ga Ga Ga N N N N In Ga Ga Ga N N N N In Ga Ga Ga N N N N In Ga Ga Ga N N N N In Ga Ga Ga N N N N In Ga Ga Ga N N N N In Ga Ga Ga N N N N In Ga Ga Ga N N N N In Ga Ga Ga N N N N In Ga Ga Ga N N N N In Ga Ga Ga N N N N In Ga Ga Ga N N N N In Ga Ga Ga N N N N In Ga Ga Ga N N N N In Ga Ga Ga N N N N In Ga Ga Ga N N N N In Ga Ga Ga N N N N In Ga Ga Ga N N N N In Ga Ga Ga N N N N In Ga Ga Ga N N N N In Ga Ga Ga N N N N In In In In In In In In In In In In In In In In In In In In In In In In In In In In In In In In In In In In In In In In In In In In In In In In In In In In In In In In In In In In In In In In In", "substrate_atoms": 224, "positions_from_the_learned_potential_A": [[2.71, -5.4, 6.73], [1.13, -8.11, 7.03], [-3.09, -0.08, 7.0], [1.11, -2.79, 7.08], [2.84, -7.44, 6.79], [0.94, -9.89, 6.58], [-8.61, -1.92, 6.92], [0.82, -4.57, 6.74], [-0.1, -10.65, 8.25], [-7.58, -2.63, 8.39], [-5.71, -5.3, 8.32], [3.77, -8.01, 8.37], [-0.04, -2.1, 8.45], [-7.48, -4.56, 8.28], [-5.71, -7.32, 8.38], [3.6, -9.96, 8.39], [-8.52, -5.32, 9.98], [0.92, -7.96, 10.05], [2.74, -10.65, 10.04], [0.93, -2.71, 10.06], [2.82, -7.45, 10.03], [0.97, -9.9, 9.96], [-8.55, -2.0, 10.04], [0.81, -4.67, 10.0], [-0.05, -10.66, 11.64], [-7.59, -2.62, 11.64], [-5.73, -5.31, 11.64], [3.73, -8.04, 11.64], [-0.01, -2.12, 11.64], [-7.49, -4.55, 11.64], [-5.74, -7.32, 11.64], [3.62, -10.0, 11.64], [-8.54, -5.33, 13.27], [0.9, -7.96, 13.27], [2.76, -10.64, 13.27], [0.92, -2.71, 13.27], [2.8, -7.46, 13.27], [1.0, -9.88, 13.27], [-8.55, -1.99, 13.27], [0.81, -4.66, 13.27], [-0.05, -10.66, 14.9], [-7.59, -2.62, 14.9], [-5.73, -5.31, 14.9], [3.73, -8.04, 14.9], [-0.01, -2.12, 14.9], [-7.49, -4.55, 14.9], [-5.74, -7.32, 14.9], [3.62, -10.0, 14.9], [-8.54, -5.33, 16.54], [0.9, -7.96, 16.54], [2.76, -10.64, 16.54], [0.92, -2.71, 16.54], [2.8, -7.46, 16.54], [1.0, -9.88, 16.54], [-8.55, -1.99, 16.54], [0.81, -4.66, 16.54], [-0.05, -10.66, 18.17], [-7.59, -2.62, 18.17], [-5.73, -5.31, 18.17], [3.73, -8.04, 18.17], [-0.01, -2.12, 18.17], [-7.49, -4.55, 18.17], [-5.74, -7.32, 18.17], [3.62, -10.0, 18.17], [-8.54, -5.33, 19.8], [0.9, -7.96, 19.8], [2.76, -10.64, 19.8], [0.92, -2.71, 19.8], [2.8, -7.46, 19.8], [1.0, -9.88, 19.8], [-8.55, -1.99, 19.8], [0.81, -4.66, 19.8], [-0.05, -10.66, 21.43], [-7.59, -2.62, 21.43], [-5.73, -5.31, 21.43], [3.73, -8.04, 21.43], [-0.01, -2.12, 21.43], [-7.49, -4.55, 21.43], [-5.74, -7.32, 21.43], [3.62, -10.0, 21.43], [-8.54, -5.33, 23.06], [0.9, -7.96, 23.06], [2.76, -10.64, 23.06], [0.92, -2.71, 23.06], [2.8, -7.46, 23.06], [1.0, -9.88, 23.06], [-8.55, -1.99, 23.06], [0.81, -4.66, 23.06], [-0.03, -10.64, 24.74], [-7.58, -2.63, 24.66], [-5.75, -5.32, 24.67], [3.74, -8.04, 24.65], [0.0, -2.11, 24.68], [-7.52, -4.56, 24.75], [-5.74, -7.32, 24.67], [3.63, -9.99, 24.68], [2.81, -5.33, 26.43], [0.91, -7.96, 26.24], [2.79, -10.64, 26.31], [0.93, -2.67, 26.29], [2.78, -7.44, 26.25], [1.01, -9.89, 26.44], [-8.55, -1.99, 26.33], [0.8, -4.63, 26.35], [0.04, -10.59, 28.22], [-7.53, -2.67, 27.85], [-5.69, -5.33, 27.86], [3.69, -8.07, 27.85], [-0.01, -2.06, 27.86], [-7.46, -4.59, 28.11], [-5.87, -7.28, 27.78], [3.72, -10.0, 27.89], [-2.96, -5.4, 6.73], [-4.55, -8.11, 7.03], [-8.77, -0.08, 7.0], [-4.57, -2.79, 7.08], [-2.83, -7.44, 6.79], [-4.73, -9.89, 6.58], [-2.93, -1.92, 6.92], [-4.86, -4.57, 6.74], [5.58, -10.65, 8.25], [-1.9, -2.63, 8.39], [-0.03, -5.3, 8.32], [-1.91, -8.01, 8.37], [-5.72, -2.1, 8.45], [-1.8, -4.56, 8.28], [-0.03, -7.32, 8.38], [-2.08, -9.96, 8.39], [-2.85, -5.32, 9.98], [-4.76, -7.96, 10.05], [-2.94, -10.65, 10.04], [-4.75, -2.71, 10.06], [-2.86, -7.45, 10.03], [-4.71, -9.9, 9.96], [-2.88, -2.0, 10.04], [-4.87, -4.67, 10.0], [-5.73, -10.66, 11.64], [-1.91, -2.62, 11.64], [-0.05, -5.31, 11.64], [-1.95, -8.04, 11.64], [-5.68, -2.12, 11.64], [-1.81, -4.55, 11.64], [-0.07, -7.32, 11.64], [-2.06, -10.0, 11.64], [-2.86, -5.33, 13.27], [-4.78, -7.96, 13.27], [-2.92, -10.64, 13.27], [-4.76, -2.71, 13.27], [-2.87, -7.46, 13.27], [-4.68, -9.88, 13.27], [-2.88, -1.99, 13.27], [-4.87, -4.66, 13.27], [-5.73, -10.66, 14.9], [-1.91, -2.62, 14.9], [-0.05, -5.31, 14.9], [-1.95, -8.04, 14.9], [-5.68, -2.12, 14.9], [-1.81, -4.55, 14.9], [-0.07, -7.32, 14.9], [-2.06, -10.0, 14.9], [-2.86, -5.33, 16.54], [-4.78, -7.96, 16.54], [-2.92, -10.64, 16.54], [-4.76, -2.71, 16.54], [-2.87, -7.46, 16.54], [-4.68, -9.88, 16.54], [-2.88, -1.99, 16.54], [-4.87, -4.66, 16.54], [-5.73, -10.66, 18.17], [-1.91, -2.62, 18.17], [-0.05, -5.31, 18.17], [-1.95, -8.04, 18.17], [-5.68, -2.12, 18.17], [-1.81, -4.55, 18.17], [-0.07, -7.32, 18.17], [-2.06, -10.0, 18.17], [-2.86, -5.33, 19.8], [-4.78, -7.96, 19.8], [-2.92, -10.64, 19.8], [-4.76, -2.71, 19.8], [-2.87, -7.46, 19.8], [-4.68, -9.88, 19.8], [-2.88, -1.99, 19.8], [-4.87, -4.66, 19.8], [-5.73, -10.66, 21.43], [-1.91, -2.62, 21.43], [-0.05, -5.31, 21.43], [-1.95, -8.04, 21.43], [-5.68, -2.12, 21.43], [-1.81, -4.55, 21.43], [-0.07, -7.32, 21.43], [-2.06, -10.0, 21.43], [-2.86, -5.33, 23.06], [-4.78, -7.96, 23.06], [-2.92, -10.64, 23.06], [-4.76, -2.71, 23.06], [-2.87, -7.46, 23.06], [-4.68, -9.88, 23.06], [-2.88, -1.99, 23.06], [-4.87, -4.66, 23.06], [-5.71, -10.65, 24.74], [-1.89, -2.62, 24.65], [-0.05, -5.31, 24.69], [-1.95, -8.04, 24.66], [-5.69, -2.1, 24.66], [-1.81, -4.55, 24.72], [-0.08, -7.32, 24.66], [-2.05, -9.99, 24.69], [-2.87, -5.29, 26.35], [-4.78, -7.97, 26.29], [-2.88, -10.63, 26.33], [-4.75, -2.67, 26.26], [-2.9, -7.42, 26.31], [-4.65, -9.89, 26.4], [-2.87, -1.98, 26.27], [-4.87, -4.62, 26.27], [-5.57, -10.58, 28.2], [-1.86, -2.6, 27.84], [-0.14, -5.3, 27.92], [-1.83, -8.02, 27.79], [-5.73, -2.05, 27.82], [-1.89, -4.51, 28.09], [-0.07, -7.24, 27.78], [-1.96, -9.92, 27.89], [-5.0, -8.59, 41.42], [4.52, -9.33, 38.68], [-6.38, -7.61, 35.99], [-4.93, -9.47, 33.4], [-3.15, -10.16, 29.77], [-5.86, -5.31, 41.42], [-7.69, -6.05, 38.68], [-7.24, -4.33, 35.99], [-6.08, -6.06, 32.32], [-5.04, -7.67, 29.8], [-6.72, -2.03, 41.42], [-8.55, -2.77, 38.68], [-8.1, -1.05, 35.99], [-6.28, -2.9, 33.33], [-4.95, -2.67, 29.79], [3.3, -7.77, 41.42], [1.47, -8.51, 38.68], [1.92, -6.79, 35.99], [2.97, -8.01, 33.5], [4.34, -9.27, 31.31], [-8.91, -4.49, 41.42], [0.61, -5.23, 38.68], [1.06, -3.51, 35.99], [2.48, -4.92, 33.15], [-8.06, -5.54, 30.02], [-9.77, -1.21, 41.42], [-0.25, -1.95, 38.68], [-11.15, -0.23, 35.99], [-9.61, -1.88, 33.37], [-7.75, -2.05, 30.82], [0.24, -6.95, 41.42], [-1.58, -7.69, 38.68], [-1.13, -5.97, 35.99], [-0.06, -7.6, 33.31], [1.33, -7.77, 29.51], [-0.61, -3.67, 41.42], [-2.44, -4.41, 38.68], [-1.99, -2.69, 35.99], [-0.77, -4.23, 33.49], [0.25, -5.37, 30.92], [-1.47, -0.39, 41.42], [-3.3, -1.13, 38.68], [2.78, -10.07, 35.99], [-0.84, -1.63, 31.83], [0.92, -2.8, 29.7], [-1.95, -9.41, 41.42], [-3.78, -10.15, 38.68], [-3.33, -8.43, 35.99], [-1.95, -10.15, 32.85], [0.6, -10.07, 31.2], [-2.81, -6.13, 41.42], [-4.64, -6.87, 38.68], [-4.19, -5.15, 35.99], [-3.26, -6.68, 33.42], [-2.04, -7.51, 30.78], [-3.67, -2.85, 41.42], [-5.49, -3.59, 38.68], [-5.04, -1.87, 35.99], [-3.51, -3.74, 32.35], [-3.33, -5.1, 29.65], [1.1, -10.23, 41.42], [-6.35, -0.31, 38.68], [-0.28, -9.25, 35.99], [-3.43, -0.78, 33.33], [-2.69, -0.56, 29.61]], "relaxed_positions_A": [[2.71, -5.4, 6.73], [1.13, -8.11, 7.03], [-3.09, -0.08, 7.0], [1.11, -2.79, 7.08], [2.84, -7.44, 6.79], [0.94, -9.89, 6.58], [-8.61, -1.92, 6.92], [0.82, -4.57, 6.74], [-0.1, -10.65, 8.25], [-7.58, -2.63, 8.39], [-5.71, -5.3, 8.32], [3.77, -8.01, 8.37], [-0.04, -2.1, 8.45], [-7.48, -4.56, 8.28], [-5.71, -7.32, 8.38], [3.6, -9.96, 8.39], [-8.52, -5.32, 9.98], [0.92, -7.96, 10.05], [2.74, -10.65, 10.04], [0.93, -2.71, 10.06], [2.82, -7.45, 10.03], [0.97, -9.9, 9.96], [-8.55, -2.0, 10.04], [0.81, -4.67, 10.0], [-0.05, -10.66, 11.64], [-7.59, -2.62, 11.64], [-5.73, -5.31, 11.64], [3.73, -8.04, 11.64], [-0.01, -2.12, 11.64], [-7.49, -4.55, 11.64], [-5.74, -7.32, 11.64], [3.62, -10.0, 11.64], [-8.54, -5.33, 13.27], [0.9, -7.96, 13.27], [2.76, -10.64, 13.27], [0.92, -2.71, 13.27], [2.8, -7.46, 13.27], [1.0, -9.88, 13.27], [-8.55, -1.99, 13.27], [0.81, -4.66, 13.27], [-0.05, -10.66, 14.9], [-7.59, -2.62, 14.9], [-5.73, -5.31, 14.9], [3.73, -8.04, 14.9], [-0.01, -2.12, 14.9], [-7.49, -4.55, 14.9], [-5.74, -7.32, 14.9], [3.62, -10.0, 14.9], [-8.54, -5.33, 16.54], [0.9, -7.96, 16.54], [2.76, -10.64, 16.54], [0.92, -2.71, 16.54], [2.8, -7.46, 16.54], [1.0, -9.88, 16.54], [-8.55, -1.99, 16.54], [0.81, -4.66, 16.54], [-0.05, -10.66, 18.17], [-7.59, -2.62, 18.17], [-5.73, -5.31, 18.17], [3.73, -8.04, 18.17], [-0.01, -2.12, 18.17], [-7.49, -4.55, 18.17], [-5.74, -7.32, 18.17], [3.62, -10.0, 18.17], [-8.54, -5.33, 19.8], [0.9, -7.96, 19.8], [2.76, -10.64, 19.8], [0.92, -2.71, 19.8], [2.8, -7.46, 19.8], [1.0, -9.88, 19.8], [-8.55, -1.99, 19.8], [0.81, -4.66, 19.8], [-0.05, -10.66, 21.43], [-7.59, -2.62, 21.43], [-5.73, -5.31, 21.43], [3.73, -8.04, 21.43], [-0.01, -2.12, 21.43], [-7.49, -4.55, 21.43], [-5.74, -7.32, 21.43], [3.62, -10.0, 21.43], [-8.54, -5.33, 23.06], [0.9, -7.96, 23.06], [2.76, -10.64, 23.06], [0.92, -2.71, 23.06], [2.8, -7.46, 23.06], [1.0, -9.88, 23.06], [-8.55, -1.99, 23.06], [0.81, -4.66, 23.06], [-0.03, -10.65, 24.76], [-7.58, -2.63, 24.67], [-5.75, -5.32, 24.68], [3.75, -8.04, 24.65], [-0.0, -2.11, 24.66], [-7.52, -4.56, 24.75], [-5.73, -7.33, 24.67], [3.64, -9.99, 24.67], [2.82, -5.33, 26.45], [0.91, -7.96, 26.24], [2.8, -10.64, 26.31], [0.93, -2.68, 26.28], [2.78, -7.44, 26.23], [1.02, -9.89, 26.44], [-8.55, -1.99, 26.31], [0.8, -4.63, 26.35], [0.05, -10.58, 28.22], [-7.5, -2.67, 27.82], [-5.67, -5.34, 27.89], [3.68, -8.09, 27.84], [-0.01, -2.05, 27.83], [-7.44, -4.57, 28.11], [-5.87, -7.3, 27.8], [3.74, -10.01, 27.89], [-2.96, -5.4, 6.73], [-4.55, -8.11, 7.03], [-8.77, -0.08, 7.0], [-4.57, -2.79, 7.08], [-2.83, -7.44, 6.79], [-4.73, -9.89, 6.58], [-2.93, -1.92, 6.92], [-4.86, -4.57, 6.74], [5.58, -10.65, 8.25], [-1.9, -2.63, 8.39], [-0.03, -5.3, 8.32], [-1.91, -8.01, 8.37], [-5.72, -2.1, 8.45], [-1.8, -4.56, 8.28], [-0.03, -7.32, 8.38], [-2.08, -9.96, 8.39], [-2.85, -5.32, 9.98], [-4.76, -7.96, 10.05], [-2.94, -10.65, 10.04], [-4.75, -2.71, 10.06], [-2.86, -7.45, 10.03], [-4.71, -9.9, 9.96], [-2.88, -2.0, 10.04], [-4.87, -4.67, 10.0], [-5.73, -10.66, 11.64], [-1.91, -2.62, 11.64], [-0.05, -5.31, 11.64], [-1.95, -8.04, 11.64], [-5.68, -2.12, 11.64], [-1.81, -4.55, 11.64], [-0.07, -7.32, 11.64], [-2.06, -10.0, 11.64], [-2.86, -5.33, 13.27], [-4.78, -7.96, 13.27], [-2.92, -10.64, 13.27], [-4.76, -2.71, 13.27], [-2.87, -7.46, 13.27], [-4.68, -9.88, 13.27], [-2.88, -1.99, 13.27], [-4.87, -4.66, 13.27], [-5.73, -10.66, 14.9], [-1.91, -2.62, 14.9], [-0.05, -5.31, 14.9], [-1.95, -8.04, 14.9], [-5.68, -2.12, 14.9], [-1.81, -4.55, 14.9], [-0.07, -7.32, 14.9], [-2.06, -10.0, 14.9], [-2.86, -5.33, 16.54], [-4.78, -7.96, 16.54], [-2.92, -10.64, 16.54], [-4.76, -2.71, 16.54], [-2.87, -7.46, 16.54], [-4.68, -9.88, 16.54], [-2.88, -1.99, 16.54], [-4.87, -4.66, 16.54], [-5.73, -10.66, 18.17], [-1.91, -2.62, 18.17], [-0.05, -5.31, 18.17], [-1.95, -8.04, 18.17], [-5.68, -2.12, 18.17], [-1.81, -4.55, 18.17], [-0.07, -7.32, 18.17], [-2.06, -10.0, 18.17], [-2.86, -5.33, 19.8], [-4.78, -7.96, 19.8], [-2.92, -10.64, 19.8], [-4.76, -2.71, 19.8], [-2.87, -7.46, 19.8], [-4.68, -9.88, 19.8], [-2.88, -1.99, 19.8], [-4.87, -4.66, 19.8], [-5.73, -10.66, 21.43], [-1.91, -2.62, 21.43], [-0.05, -5.31, 21.43], [-1.95, -8.04, 21.43], [-5.68, -2.12, 21.43], [-1.81, -4.55, 21.43], [-0.07, -7.32, 21.43], [-2.06, -10.0, 21.43], [-2.86, -5.33, 23.06], [-4.78, -7.96, 23.06], [-2.92, -10.64, 23.06], [-4.76, -2.71, 23.06], [-2.87, -7.46, 23.06], [-4.68, -9.88, 23.06], [-2.88, -1.99, 23.06], [-4.87, -4.66, 23.06], [-5.7, -10.65, 24.75], [-1.89, -2.63, 24.65], [-0.05, -5.32, 24.69], [-1.95, -8.04, 24.67], [-5.69, -2.11, 24.65], [-1.81, -4.56, 24.72], [-0.08, -7.32, 24.66], [-2.04, -9.99, 24.69], [-2.86, -5.29, 26.38], [-4.78, -7.97, 26.31], [-2.87, -10.63, 26.34], [-4.75, -2.67, 26.27], [-2.89, -7.42, 26.31], [-4.64, -9.89, 26.4], [-2.88, -1.98, 26.25], [-4.87, -4.63, 26.27], [-5.56, -10.58, 28.21], [-1.87, -2.59, 27.83], [-0.15, -5.3, 27.91], [-1.82, -8.03, 27.82], [-5.7, -2.04, 27.81], [-1.9, -4.5, 28.11], [-0.05, -7.24, 27.79], [-1.97, -9.93, 27.9], [-5.13, -8.43, 41.48], [4.39, -9.17, 38.74], [-6.51, -7.45, 36.05], [-4.87, -9.37, 33.4], [-3.18, -10.18, 29.78], [-5.99, -5.14, 41.48], [-7.82, -5.89, 38.74], [-7.37, -4.16, 36.05], [-6.12, -6.07, 32.42], [-5.13, -7.69, 29.88], [-6.85, -1.86, 41.48], [-8.67, -2.6, 38.74], [-8.22, -0.88, 36.05], [-6.18, -2.85, 33.32], [-5.02, -2.58, 29.87], [3.17, -7.61, 41.48], [1.34, -8.35, 38.74], [1.79, -6.63, 36.05], [2.84, -7.92, 33.54], [4.2, -9.28, 31.44], [-9.04, -4.32, 41.48], [0.48, -5.07, 38.74], [0.94, -3.34, 36.05], [2.47, -4.82, 33.24], [-8.04, -5.33, 30.1], [-9.9, -1.04, 41.48], [-0.37, -1.78, 38.74], [-11.28, -0.06, 36.05], [-9.56, -1.84, 33.37], [-7.83, -2.19, 30.8], [0.12, -6.78, 41.48], [-1.71, -7.53, 38.74], [-1.26, -5.81, 36.05], [-0.2, -7.64, 33.24], [1.4, -7.75, 29.52], [-0.74, -3.5, 41.48], [-2.57, -4.25, 38.74], [-2.12, -2.52, 36.05], [-0.68, -4.31, 33.48], [0.25, -5.38, 30.89], [-1.6, -0.22, 41.48], [-3.43, -0.96, 38.74], [2.65, -9.91, 36.05], [-0.82, -1.59, 32.01], [0.82, -2.74, 29.73], [-2.08, -9.25, 41.48], [-3.91, -9.99, 38.74], [-3.46, -8.27, 36.05], [-1.96, -10.18, 32.63], [0.67, -10.12, 31.16], [-2.94, -5.96, 41.48], [-4.76, -6.71, 38.74], [-4.31, -4.99, 36.05], [-3.27, -6.59, 33.42], [-2.12, -7.47, 30.68], [-3.79, -2.68, 41.48], [-5.62, -3.43, 38.74], [-5.17, -1.7, 36.05], [-3.39, -3.69, 32.4], [-3.38, -5.02, 29.69], [0.97, -10.07, 41.48], [-6.48, -0.14, 38.74], [-0.4, -9.09, 36.05], [-3.44, -0.73, 33.41], [-2.63, -0.61, 29.61]], "largest_force_eV_per_A": 0.033}, "notes_on_the_results": {"known_limit": "Against measurements of liquid metals on crystals with a gap, this method's works of separation did worse than predicting no change. They are those of ideal, clean faces, and can be many times the measured ones, above all on diamond, SiC and nitrides. Our DFT code often warns that a k-mesh, which is shifted off Γ, lacks the crystal's symmetry. For 107 bulk crystals with that warning, the HSE06 gaps were within 0.1 eV of VASP's. Its effect on the slabs is untested. ", "warnings": ["The joined cell has rearranged, moving an atom of In in In by 1.9 Å, and another search could end elsewhere.", "The calculated cell of In differs in shape from its measured one by over 5%, so the fit and the strains may not be the real crystal's.", "In the joined cell, through much of the slab of In, some distances between neighbours have changed by about 0.5 Å beyond any strain, so it may no longer have the structure that is named."]}, "run_times": ["structure search with the learned potential PET-MAD and D3 (289 atoms): 870 s on 16 vCPUs (AMD EPYC).", "r²SCAN+rVV10 potentials and edges of a bulk crystal in our DFT code (8 atoms): 13 s on 16 vCPUs (AMD EPYC).", "HSE06 band edges of a bulk crystal in our DFT code (8 atoms): 9 s on 16 vCPUs (Intel Xeon).", "r²SCAN+rVV10 relaxation of a slab in our DFT code, 3 runs (65 to 289 atoms): 71 to 1,477 s each on 16 vCPUs (Intel Xeon).", "r²SCAN+rVV10 single point of a slab in our DFT code (289 atoms): 296 s on 60 vCPUs (Intel Xeon).", "r²SCAN+rVV10 single point of a slab in our DFT code, 2 runs (65 to 224 atoms): 80 to 241 s each on 16 vCPUs (Intel Xeon)."]}